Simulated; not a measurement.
{"material": "amorphous Ge₃₀Si₂₉As₁₀Te₃₁", "family": "selector and phase-change alloys", "design": {"base": "Te", "second": "Si", "second_percent": 29, "third": "As", "third_percent": 10, "fourth": "Ge", "fourth_percent": 30}, "nominal_atomic_percent": {"As": 10.0, "Ge": 30.0, "Si": 29.0, "Te": 31.0}, "method": "One cell of this glass, which learned potentials quenched from the melt and DFT then relaxed. One cell's values scatter about the glass's. The melts were cooled under a load, which was chosen to bring six trial glasses near their measured densities. So fast a quench leaves more disorder than a real glass has, and the composition may really crystallise or unmix. VASP then calculated the cells in r²SCAN+rVV10 at one k-point, without spin. A cell counts as relaxed if no force is over 0.15 eV/Å. A learned potential proposes how the ions follow a strain or a field, and directions in which it slides are pinned. That can leave one cell's modulus a fifth too high. The moduli are Voigt's averages, an upper bound. Neighbours are counted within 0.4 Å of the sum of their covalent radii but not across four-membered rings, and their means are over the atoms. The mean bond length averages each kind of bond's median. The formation energy is from the elements' crystals and molecules, whose runs had their own cutoff and k-meshes, with no correction. The electrons' responses are plain r²SCAN's. The spectrum is of independent electrons on a finer mesh, with the empty bands raised by HSE06's shift. Tauc's line is fitted where α is 100,000 to 400,000 per cm. The index is at 1550 nm, from that spectrum alone. The index leaves out the defects' absorption, below the Tauc gap or under 0.25 eV in r²SCAN. A nearly gapless cell's index can be a fifth from the others'.", "check_against_measurements": {"summary": "Against measurements on chalcogenide films and glasses, this method's mean error, and its root-mean-square error in a change, were: density 3% low and 4% (32 cases, and 1 with no value); Young's modulus 14% low and 20% (32 cases); index 7% high and 11% (18 cases); dielectric constant κ 4% high and 24% (8 cases, and 2 with no value); Tauc gap 22% low and 29% (27 cases). Over amorphous materials of all sorts, they were 1% high and 2% for 50 bond lengths, and 1% high and 13% for 53 coordination numbers. Between like materials the Tauc gap did no better than predicting no change. There were too few cases to judge dielectric constant κ. No formation energy or thermal conductivity was compared.", "properties": {"density": {"bar": "met", "least_change_taken_as_resolved": "10%"}, "Young's modulus": {"bar": "missed, with an error in a change of 20%, against a bar of 13% and 44% for predicting no change", "least_change_taken_as_resolved": "22%"}, "refractive index": {"bar": "missed, with an error in a change of 11%, against a bar of 3.5% and 22% for predicting no change", "least_change_taken_as_resolved": "13%"}, "mean bond length": {"bar": "missed, with an error in a change of 2.7% among films, against a bar of 2% and 22% for predicting no change", "least_change_taken_as_resolved": "4%"}, "mean coordination number": {"bar": "missed, with an error in a change of 13% (15% among films), against a bar of 10% and 69% for predicting no change", "least_change_taken_as_resolved": "17%"}}, "failed": {"Tauc gap, between like materials": "an error in a change of 29%, against a bar of 9% and 24% for predicting no change"}}, "atoms_in_the_cell": {"As": 10, "Ge": 30, "Si": 29, "Te": 31}, "density_g_per_cm3": 4.822, "youngs_modulus_gpa": 53.474, "mean_coordination": 3.26, "mean_bond_length_angstrom": 2.529, "formation_energy_ev_per_atom": 0.1, "refractive_index": 4.559, "tauc_gap_ev": 0.484, "bulk_modulus_gpa": 34.269, "shear_modulus_gpa": 21.563, "hse06_gap_between_levels_at_gamma_ev": 0.631, "failures": ["It gave no response to a field. Its gap in r²SCAN is under 0.25 eV, which is too narrow for a finite field."], "structure_from_the_learned_potential": {"cubic_cell_side_angstrom": 13.871, "positions_angstrom": {"As": [[9.866, 1.106, 9.354], [3.959, 11.386, 3.283], [8.999, 12.83, 10.264], [6.71, 9.505, 9.654], [8.787, 12.921, 5.916], [5.938, 13.556, 8.304], [2.191, 10.183, 0.954], [9.035, 6.411, 9.682], [0.775, 1.961, 13.363], [9.198, 1.703, 2.829]], "Ge": [[12.491, 3.839, 2.976], [11.728, 1.264, 2.82], [12.179, 7.084, 0.347], [12.463, 11.259, 12.435], [4.187, 13.729, 13.717], [7.333, 6.783, 1.596], [2.175, 11.93, 10.062], [3.618, 2.086, 10.477], [8.581, 12.338, 0.157], [8.184, 1.993, 12.683], [11.337, 12.468, 5.746], [7.658, 11.587, 8.353], [11.419, 1.794, 11.188], [4.235, 13.552, 10.075], [5.882, 0.767, 1.468], [13.496, 5.17, 1.11], [1.577, 8.986, 12.749], [12.492, 8.051, 10.251], [6.077, 2.359, 8.062], [0.349, 8.903, 8.641], [3.264, 9.453, 4.816], [5.136, 7.299, 7.253], [11.258, 5.902, 6.49], [11.52, 4.219, 11.862], [13.295, 10.408, 2.15], [13.818, 0.987, 11.296], [1.778, 4.919, 9.009], [0.744, 12.556, 12.03], [5.312, 10.293, 11.515], [1.066, 11.417, 7.82]], "Si": [[2.062, 12.53, 4.051], [9.357, 7.16, 7.409], [13.023, 8.799, 12.5], [4.53, 12.795, 6.598], [7.791, 10.128, 0.609], [2.166, 12.504, 0.257], [10.695, 9.535, 9.63], [5.914, 9.114, 13.47], [4.203, 5.574, 12.416], [11.153, 11.666, 10.387], [5.432, 12.762, 4.473], [10.979, 12.38, 0.161], [8.013, 13.638, 2.076], [11.379, 5.866, 10.068], [13.666, 4.046, 12.929], [3.923, 4.584, 10.226], [4.081, 8.632, 0.911], [6.411, 2.84, 0.355], [9.149, 1.254, 5.157], [2.795, 7.078, 13.544], [7.66, 12.242, 3.931], [7.661, 13.496, 12.179], [5.463, 12.702, 11.928], [1.844, 5.836, 1.42], [3.113, 1.89, 12.806], [1.346, 6.009, 5.201], [4.261, 3.66, 13.783], [8.743, 8.669, 10.552], [2.98, 9.827, 10.948]], "Te": [[9.539, 8.974, 12.971], [10.526, 5.193, 4.11], [3.967, 10.491, 7.307], [13.423, 7.573, 6.346], [3.255, 3.944, 2.212], [11.687, 1.326, 5.629], [7.949, 9.837, 3.151], [3.535, 5.289, 6.168], [11.288, 12.154, 2.692], [1.337, 7.527, 3.186], [0.938, 5.674, 11.48], [7.955, 2.775, 10.118], [2.711, 7.849, 9.275], [8.02, 3.145, 6.349], [12.421, 12.827, 8.514], [1.138, 0.036, 2.162], [10.146, 5.308, 13.778], [5.004, 7.467, 2.922], [7.246, 4.214, 2.306], [5.069, 1.31, 3.865], [1.303, 2.064, 9.234], [10.274, 9.537, 7.157], [11.13, 1.037, 13.719], [2.276, 0.093, 6.178], [0.484, 3.695, 4.847], [0.479, 10.675, 4.731], [6.567, 6.683, 12.778], [5.963, 5.332, 8.96], [7.508, 6.937, 5.765], [11.362, 8.497, 2.343], [12.032, 4.199, 8.271]]}}, "structure_relaxed_by_dft": {"cubic_cell_side_angstrom": 13.84, "positions_angstrom": {"As": [[9.819, 1.128, 9.279], [3.78, 11.218, 3.411], [8.962, 12.813, 10.203], [6.639, 9.423, 9.572], [8.585, 12.998, 5.875], [5.961, 13.553, 8.27], [2.169, 10.169, 0.973], [9.009, 6.394, 9.614], [0.833, 2.005, 13.365], [9.188, 1.697, 2.711]], "Ge": [[12.49, 3.771, 2.915], [11.745, 1.182, 2.845], [12.24, 7.143, 0.464], [12.408, 11.228, 12.406], [4.131, 13.67, 13.632], [7.428, 6.61, 1.652], [2.167, 12.022, 10.031], [3.656, 2.149, 10.411], [8.556, 12.342, 0.124], [8.187, 2.035, 12.594], [11.109, 12.505, 5.778], [7.624, 11.511, 8.308], [11.364, 1.801, 11.168], [4.257, 13.563, 10.022], [5.782, 0.693, 1.448], [13.517, 5.179, 1.136], [1.587, 9.003, 12.711], [12.452, 8.001, 10.263], [5.964, 2.392, 7.974], [0.309, 8.846, 8.58], [2.979, 9.468, 5.106], [5.1, 7.204, 7.108], [11.233, 5.785, 6.437], [11.504, 4.219, 11.895], [13.241, 10.413, 2.187], [13.761, 1.001, 11.328], [1.6, 4.851, 8.972], [0.693, 12.549, 12.022], [5.279, 10.27, 11.44], [0.996, 11.459, 7.83]], "Si": [[1.967, 12.528, 4.109], [9.4, 7.12, 7.351], [13.009, 8.807, 12.492], [4.548, 12.747, 6.596], [7.835, 10.106, 0.502], [2.108, 12.473, 0.263], [10.692, 9.521, 9.559], [5.94, 9.096, 13.387], [4.236, 5.593, 12.331], [11.111, 11.654, 10.344], [5.349, 12.621, 4.439], [10.953, 12.395, 0.16], [7.929, 13.599, 2.063], [11.319, 5.846, 10.057], [13.682, 4.076, 12.903], [3.84, 4.68, 10.135], [4.123, 8.699, 0.905], [6.395, 2.715, 0.31], [9.022, 1.339, 5.063], [2.859, 7.109, 13.494], [7.574, 12.15, 3.879], [7.635, 13.516, 12.122], [5.455, 12.675, 11.864], [1.922, 5.852, 1.387], [3.144, 1.926, 12.749], [1.434, 5.838, 5.207], [4.342, 3.687, 13.693], [8.72, 8.659, 10.444], [2.946, 9.858, 10.883]], "Te": [[9.617, 8.994, 12.851], [10.458, 5.058, 4.051], [3.992, 10.49, 7.413], [13.443, 7.43, 6.29], [3.638, 4.249, 2.224], [11.558, 1.385, 5.666], [7.971, 9.719, 3.058], [3.633, 5.078, 6.137], [11.148, 12.076, 2.708], [1.646, 7.486, 3.253], [0.93, 5.773, 11.462], [7.855, 2.792, 10.005], [2.737, 7.844, 9.256], [7.854, 3.233, 6.22], [12.35, 12.835, 8.465], [1.126, 0.094, 2.198], [10.21, 5.34, 0.063], [5.051, 7.613, 2.986], [7.073, 4.057, 2.4], [4.92, 1.2, 3.849], [1.266, 2.064, 9.233], [10.442, 9.47, 7.047], [11.217, 1.077, 13.754], [2.275, 0.081, 6.281], [0.556, 3.552, 4.735], [0.307, 10.726, 4.825], [6.623, 6.648, 12.788], [5.943, 5.35, 8.922], [7.531, 6.978, 5.711], [11.758, 8.217, 2.778], [11.944, 4.094, 8.295]]}}, "run_times": ["melt and quench on a learned NEP in LAMMPS, and an anneal on PET-MAD-S 1.6, 6 runs (100 atoms): 1,315 to 1,754 s each on 4 vCPUs (AMD EPYC).", "r²SCAN+rVV10 relaxation in VASP, 6 runs (100 atoms): 326 to 775 s each on 16 vCPUs (AMD EPYC, Intel Xeon).", "a step, with no result, 4 runs: 91 to 109 s each on 16 vCPUs (AMD EPYC).", "r²SCAN+rVV10 elastic constants in VASP, 6 runs (100 atoms): 787 to 1,993 s each on 16 vCPUs (AMD EPYC, Intel Xeon).", "HSE06 levels in VASP, 4 runs (100 atoms): 157 to 167 s each on 16 vCPUs (AMD EPYC).", "r²SCAN optical spectrum in VASP, 4 runs (100 atoms): 496 to 581 s each on 16 vCPUs (AMD EPYC)."]}